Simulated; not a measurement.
{"formula": "Ba4Sr2Ca5", "space_group": "Pbam", "property": "electric field gradients and quadrupole couplings", "method": {"name": "r²SCAN", "program": "dft", "known_error": "In our tests on 74 crystals, none a known magnet or with a U, 83 quadrupole couplings lay typically 10% from the measured ones, but small ones can be far off, and in four salts with nearly degenerate d orbitals Fe's Mössbauer splittings were mostly 1.6 to 3 times too large."}, "notes": ["The gradients are for atoms at rest. Vzz is the tensor's principal value of largest size. A coupling is the size of eQVzz/h, for the isotope's tabulated quadrupole moment Q (Stone, IAEA, INDC(NDS)-0833, 2021). A site's number counts its element's sites in the structure's order."], "caution": "Some of these results are doubtful; see the notes after them.", "structure": {"cell": {"a": 10.817, "b": 25.804, "c": 4.261}, "sites": [["Ba", "4g", 0.0664, 0.1499, 0], ["Ba", "4g", 0.2066, 0.4276, 0], ["Sr", "4g", 0.0561, 0.6891, 0], ["Ca", "2b", 0, 0, 0.5], ["Ca", "4h", 0.1394, 0.5613, 0.5], ["Ca", "4h", 0.244, 0.285, 0.5]], "relaxed_in": "r²SCAN", "starting_structure": "a calculated one from the Alexandria database"}, "values": {"sites": {"Ba1": {"Vzz_1e21_V_per_m2": 4.05, "asymmetry": 0.86, "isotope": "137Ba", "quadrupole_coupling_size_MHz": 23.1, "highest_NQR_line_MHz": 12.9}, "Ba2": {"Vzz_1e21_V_per_m2": 3.62, "asymmetry": 0.3, "Vzz_axis": "along c", "isotope": "137Ba", "quadrupole_coupling_size_MHz": 20.6, "highest_NQR_line_MHz": 10.5}, "Sr": {"Vzz_1e21_V_per_m2": 0.97, "asymmetry": 0.84, "isotope": "87Sr", "quadrupole_coupling_size_MHz": 7.19, "highest_NQR_line_MHz": 1.13}, "Ca1": {"Vzz_1e21_V_per_m2": 0.46, "asymmetry": 0.64, "isotope": "43Ca", "quadrupole_coupling_size_MHz": 0.456, "highest_NQR_line_MHz": 0.094}, "Ca2": {"Vzz_1e21_V_per_m2": 0.56, "asymmetry": 0.68, "isotope": "43Ca", "quadrupole_coupling_size_MHz": 0.552, "highest_NQR_line_MHz": 0.112}, "Ca3": {"Vzz_1e21_V_per_m2": -1.53, "asymmetry": 0.04, "isotope": "43Ca", "quadrupole_coupling_size_MHz": 1.51, "highest_NQR_line_MHz": 0.323}}}, "ground_state": {"method": "r²SCAN", "program": "dft", "energy_above_hull_meV_per_atom": 30, "magnetic_order": "antiferromagnetic", "kind_of_order_is_decided_in_this_method": false}, "notes_on_the_results": {"notes": ["At Sr, Ca1, Ca2 and Ca3, a coarser mesh of k-points may change the gradient by up to a quarter, or by 0.04 × 10²¹ V/m² where it is small.", "The gradients are those of the magnetic state, whose order, uneven filling of the orbitals or slight distortion can give a site a gradient or an asymmetry that the structure's symmetry forbids. Where it makes a site's atoms differ, the largest is given. Vzz runs from −3.74 to +4.05 at Ba1, from +2.56 to +3.62 at Ba2, from +0.66 to +0.97 at Sr, from +0.49 to +0.56 at Ca2 and from −1.53 to −1.46 at Ca3. An NQR line leaves out the hyperfine field of that order, which would split it.", "Where the asymmetry is near 1, Vzz's sign and axis say little.", "The remaining notes are on the crystal's structure and ground state.", "The magnetic order is undecided, since the lowest states are too close to rank with confidence. Only some starts reach its moments, and DFT often gives such a metal moments that the real one lacks, so this one's may not be real.", "In its magnetic order, a distortion shifts atoms by up to 0.07 Å, which is averaged out in the structure that is given."]}, "run_times": {"this_property": ["r²SCAN single point with electric field gradients, with its SCF unconverged, 4 runs (44 atoms, spin-polarised): from 60 min to 2.1 h (both of those: 48 k-points) on 16 vCPUs, summing to 6.2 h.", "r²SCAN single point with electric field gradients, 2 runs (44 atoms, spin-polarised): 97 min (24 k-points) and 3.0 h (48 k-points) on 32 vCPUs (Intel Xeon).", "Together these used 245 vCPU-hours."]}}